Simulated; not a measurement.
{"formula": "Ba2YbReO6", "space_group": "Fm-3m", "property": "magnetic ground state among collinear orders", "method": {"name": "r²SCAN", "program": "dft", "known_error": "On compounds of Ce, Yb and the actinides in our tests, it told rightly whether a magnet has a net moment or is an antiferromagnet in 29 of 41, and gave moments to 30 of 43 that have no magnetic order."}, "notes": ["The moments are spins alone, and a site's is that within a sphere whose radius is about 0.4 of its atom's shortest bond. That holds only a third to three quarters of a 4d or 5d ion's spin.", "r²SCAN binds trivalent Yb too weakly, by about 0.6 eV for each Yb atom beyond its usual error, and divalent YbCl₂ by 0.4, in our tests against measurement. It also puts Yb's filled 4f levels too high, which narrows the gap of a compound of divalent Yb or closes it.", "r²SCAN can give a metal moments that are too large, or that the real one lacks, and can choose the wrong order."], "caution": "Some of these results are doubtful; see the notes after them.", "structure": {"cell": {"a": 8.34}, "sites": [["Ba", "8c", 0.25, 0.25, 0.25], ["Yb", "4a", 0, 0, 0], ["Re", "4b", 0.5, 0.5, 0.5], ["O", "24e", 0.2663, 0, 0]], "relaxed_in": "r²SCAN", "starting_structure": "a calculated one from the Materials Project"}, "values": {"magnetic_order": "antiferromagnetic", "kind_of_order_is_decided_in_this_method": false, "net_moment_μB_per_formula_unit": 0.0, "site_moments_μB": {"Yb": [0.62, -0.62], "Re": [0.68, -0.68], "O": [0.05, -0.05, 0.01, -0.01]}, "list_of_orders": [{"order": "the ground state's order (spins opposed in 2/3 of the Re–Re pairs at 5.90 Å and 2/3 of the Re–Yb pairs at 4.17 Å)", "energy_meV_per_magnetic_atom": -11.5}, {"order": "spins opposed in half of the Re–Re pairs at 5.90 Å and half of the Re–Yb pairs at 4.17 Å", "energy_meV_per_magnetic_atom": -5.0}, {"order": "Re opposed to Yb (spins opposed in none of the Re–Re pairs at 5.90 Å and all of the Re–Yb pairs at 4.17 Å) (0.5 μB on Yb)", "energy_meV_per_magnetic_atom": 0}]}, "ground_state": {"method": "r²SCAN", "program": "dft", "energy_above_hull_meV_per_atom": 0}, "notes_on_the_results": {"notes": ["By their coarse meshes of k-points, the list's energies can be several meV off.", "The magnetic order is undecided, since the lowest states are too close to rank with confidence. One of them has a net moment of 1.0 μB per formula unit, and the values are for another. Re spins are opposed in 2/3 of the Re–Re pairs at 5.90 Å and in none at 8.34 Å. Yb spins are opposed in 2/3 of the Yb–Yb pairs at 5.90 Å and in none at 8.34 Å. The spins form alternating (110) layers, 2.9 Å apart.", "This is the lowest state found from 14 collinear starts. The list's distances and energies, per Yb or Re atom, are from rougher runs with fewer k-points, on the structure to which parallel spins first relaxed. With the two compared states relaxed and with the full k-points, this state lies 0.3 meV per Yb or Re atom below the state that parallel spins led to. Some spins of a parallel start turned over by themselves, so there is no relaxed parallel state to compare with. The list leaves out further states, from +8.4 up.", "The state that parallel spins led to gains 17.5 meV per Yb or Re atom on leaving the crystal's symmetry, under which the electrons share a degenerate level's orbitals equally. That comes from filling some of those orbitals rather than others, together with the distortion, and mostly from the filling if the atoms hardly move. The comparison of the orders allows for it.", "In its magnetic order, a distortion strains the crystal by up to 0.5% and shifts atoms by up to 0.02 Å, which is averaged out in the structure that is given. Before that averaging, Re has 6 O (4 at 1.94 and 2 at 1.98 Å).", "Its bands and formation energy have no values with spin–orbit coupling, since the run with it ended with other moments than the run without, which may or may not be the coupling's doing.", "Their spin moments in μB with the coupling, and in brackets without it, are: Yb 0.36 to 0.47 (0.62), Re 0.64 (0.68), net 0.43 (0.00) per formula unit.", "With an open 4f shell on Yb, the crystal may really have a gap: in our tests r²SCAN left none in NaYbS₂, to which HSE06 gave 2.2 eV.", "The ground state leaves out spin–orbit coupling, which is strong on Re, and can change or remove the moments, and with them the order and any gap."]}}